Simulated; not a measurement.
{"formula": "La6FeGe2", "space_group": "P-62m", "property": "plasma frequency and Fermi velocity", "method": {"name": "r²SCAN", "program": "The DFT code and BoltzTraP2 26.3.1", "known_error": "In our tests on 28 metals, its plasma frequencies missed the measured ones by 13% in the median and were mostly too high, most of all in the magnets Fe and FeSn, at 1.7 and 2.6 times the measured."}, "notes": ["BoltzTraP2 interpolated the bands from 463 irreducible k-points. The sums over the Fermi surface are at 300 K, without spin–orbit coupling, averaged over magnetic domains. The plasma frequency is Drude's, unscreened. All electrons are taken to have one mean free path λ, which isn't calculated. Correlations that make electrons heavier are left out.", "These are the figures of the magnetic order that is given, and can change much with that order.", "The remaining notes are on the crystal's structure and ground state.", "r²SCAN puts the magnetic metals Cr, Fe and Co too low in energy beside many of their compounds, so one that has been made can seem unstable, most of all where that element is among its competing phases.", "r²SCAN can give a metal moments that are too large, or that the real one lacks, and can choose the wrong order."], "caution": "The crystal's structure or ground state is in some doubt; see the notes after the results.", "structure": {"cell": {"a": 8.059, "c": 4.614}, "sites": [["La", "3f", 0.4322, 0, 0], ["La", "3g", 0.7702, 0, 0.5], ["Fe", "1a", 0, 0, 0], ["Ge", "2d", "1/3", "2/3", 0.5]], "relaxed_in": "r²SCAN", "starting_structure": "a calculated one from the Alexandria database"}, "values": {"plasma_frequency_eV": 1.64, "rms_fermi_velocity_1e5_m_per_s": 2.01, "resistivity_times_mean_free_path_1e-16_ohm_m2": 39.7, "lowest_plasma_frequency_eV": 1.28, "highest_plasma_frequency_eV": 2.19, "resistivity_times_mean_free_path_along_best_axis_1e-16_ohm_m2": 24.6, "resistivity_times_mean_free_path_along_worst_axis_1e-16_ohm_m2": 57.2}, "ground_state": {"method": "r²SCAN", "program": "dft", "energy_above_hull_meV_per_atom": 51, "magnetic_order": "antiferromagnetic"}, "notes_on_the_results": {"notes": ["The plasma frequency is 1.28 eV in the ab plane and 2.19 along c, with a root mean square of 1.64. On their own k-mesh, these sums have 0.73 states per eV and atom at the Fermi level.", "The resistivity times λ is 57.2 × 10⁻¹⁶ Ω m² in the ab plane and 24.6 along c, with a harmonic mean of 39.7.", "The remaining notes are on the crystal's structure and ground state.", "In its magnetic order, a distortion shifts atoms by up to 0.02 Å, which is averaged out in the structure that is given."]}, "run_times": {"this_property": ["r²SCAN single point with band energies, 7 runs (18 atoms, 180 k-points, spin-polarised): from 83 s (bands at 33 k-points) to 7.2 min (bands at 320 k-points) on 16 vCPUs (AMD EPYC), summing to 32 min.", "BoltzTraP2, band interpolation and Boltzmann transport, 4 runs (18 atoms, 20 bands): from 4 s (33 irreducible k-points) to 8 s (463 irreducible k-points) on 4 vCPUs (Intel Xeon), summing to 22 s.", "Together these used 8.6 vCPU-hours."]}}